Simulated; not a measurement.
{"property": "adsorption energy beyond DFT", "adsorbate": "AcOH", "adsorbate_name": "acetic acid", "adsorbate_formula": "C2H4O2", "surface": "bare α-Al₂O₃(0001)", "series": ["Adsorption of the carboxylic acids, RCOOH, on bare α-Al₂O₃(0001), changing the group R", "Adsorption of AcOH on bare oxides, changing the oxide", "Adsorption of AcOH on bare Al₂O₃, changing its form and face", "Adsorption of AcOH on α-Al₂O₃(0001), changing how the surface is ended"], "definition": "The energy of the slab with one adsorbate, less those of the relaxed clean slab and the free adsorbate, so that a negative one means binding. It has no zero-point, thermal or spin–orbit term.", "slab": "The slab was cut from the bulk crystal, with 4 Al–O₃–Al layers, of which the lowest is held. Its back is bare and relaxed. Its cell has 56 Al and 84 O, and one adsorbate on one side, which is 0.73 per nm².", "structures": "A value beyond DFT is from single points on r²SCAN+rVV10's lattice and structures, and not at its own minimum. The structure with the adsorbate is the lowest found in which it stays whole, from poses that learned potentials proposed. 1 of its O is bonded to 1 Al of the surface.", "methods": {"RPA": "Exact exchange and the RPA's correlation on PBEsol's orbitals, with PAW, cutoffs of 570 eV for the orbitals and 200 eV for the response, and the DFT code's own corrections for that cutoff and for the mesh. It takes the whole slab, without spin, in a cell 22 Å high, with the Γ point, and the free adsorbate in a box. rSE adds renormalised single excitations.", "the functionals": "Plane-wave PAW DFT, with a dipole correction and Gaussian smearing of 0.01 eV, extrapolated to none. r²SCAN+rVV10 relaxed the slabs at a cutoff of 570 eV with the Γ point. rev-vdW-DF2, RPBE-D3, HSE06-D3 and ωB97M-V are self-consistent single points on those structures, at 510 eV (570 for ωB97M-V). D3 is the dftd3 library's, with zero damping for RPBE and Becke–Johnson damping for HSE06. The free adsorbate is in a box, at Γ. The DFT code's cutoffs are the middle of a smooth edge, and its single points have its search for lower electronic states. The slab's runs have no spin, and that with the adsorbate was tested for a magnetic state."}, "known_errors": {"beyond DFT": "Against 25 measured energies of small molecules on bare MgO, TiO₂ and ZnO, RPA+rSE erred by 0.15 eV (24%) on average, nearly all by binding too strongly, which met our marks; RPA erred by 0.09 eV (15%) on average, which met our marks; r²SCAN+rVV10 erred by 0.12 eV (20%) in the same cases. In 76 adsorptions on covalent faces, mostly weak ones (with a median of 0.4 eV), correcting a cluster to CCSD(T) moved RPA+rSE by 0.03 eV (6%) on average, and the RPA alone lay 0.09 eV (17%) from the result. In tests of convergence alone, a finer mesh or a higher response cutoff moved the RPA by 0.01 eV (1%) on average.", "the functionals": "Against 25 measured energies of small molecules on bare MgO, TiO₂ and ZnO, r²SCAN+rVV10 passed our check. It missed them by 0.12 eV on average (20% of their mean), always binding too strongly, and changes between like cases by 0.08 eV (23%). The other methods' errors in the energies were 9% in rev-vdW-DF2, 17% in RPBE-D3, 24% in HSE06-D3 and 19% in ωB97M-V. In 76 adsorptions of molecules on silicon and, less often, its oxide and nitride, mostly weak ones, the mean differences from our values corrected to CCSD(T) were 8% (0.05 eV) for r²SCAN+rVV10, 10% for rev-vdW-DF2, 12% for ωB97M-V, 15% for RPBE-D3 and 17% for HSE06-D3. In 70 random cases, two searches that were at least as thorough as this one differed by over 0.05 eV in five (by up to 1.2 eV, or about 50%), and in a sixth only one of them found a minimum with the molecule whole. So a lower structure is missed in a few per cent or more. In 25 cases, 1.3 to 2 times the area moved the energy by 0.02 eV on average (1%), and 0.19 at most. In 27 cases on nine crystalline faces, a slab half as thick again moved it by 0.01 eV on average (1%) and 0.08 at most, but on rutile TiO₂(110) the thickness moved it by up to 0.3 eV (12%)."}, "notes": ["In r²SCAN+rVV10 the search also met a lower product of a reaction, so the whole adsorbate is at best metastable."], "adsorption_energy_eV": {"RPA+rSE": -1.62, "RPA": -1.48, "r²SCAN+rVV10": -1.71, "rev-vdW-DF2": -1.51, "RPBE-D3": -1.43, "HSE06-D3": -1.73, "ωB97M-V": -1.69}, "agreement": "All the methods agree on the sign.", "parts_of_RPA+rSE_eV": {"without_correlation": -0.95, "RPA_correlation": -0.53, "single_excitations": -0.14}, "structure": {"about": "In Å, from the slab's nearest atom, with z along the outward normal.", "cell_ang": [[12.576, 0.0, 0.0], [-6.288, 10.891, 0.0], [0.0, 0.0, 28.0]], "adsorbate": ["C -0.24 2.46 2.31", "C -0.02 1.04 2.66", "O 0.03 0.09 1.87", "O 0.14 0.79 3.94", "H -1.20 2.55 1.81", "H 0.49 2.76 1.56", "H -0.20 3.08 3.20", "H 0.28 -0.17 4.04"], "nearest_atoms_of_the_slab": ["Al 0.00 0.00 0.00", "O 0.68 4.07 -0.47", "O -0.26 1.62 -0.51", "O -2.19 3.59 -0.47", "O 2.29 2.04 -0.44", "O 1.54 -0.58 -0.49", "O -1.27 -1.04 -0.49", "Al -0.90 4.68 -0.58", "Al 0.90 2.57 -1.62", "Al -1.78 2.05 -1.34", "O -2.91 0.97 -0.45", "Al 3.60 3.11 -0.40"]}, "run_times": ["the RPA on PBEsol's orbitals, in the DFT code, 2 runs (140 to 148 atoms): 66 s each on one H200.", "the RPA on PBEsol's orbitals, for the free adsorbate, in the DFT code (8 atoms): 24 s on one H100."]}